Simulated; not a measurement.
{"subject": "A step of wet etching: the Ge–Si bond of Ge(OH)₂F–SiH₃, attacked in water by water, with 3 further water molecules", "context": "The cluster is a free molecule that stands for one site of SiGe, with no lattice to hold it. The etchant is met in rinses and every aqueous bath. Clusters and etchants are crossed systematically, so this needn't be a workable etch, and one step's rate isn't a film's etch rate.", "cluster_smiles": "[OH][Ge:1]([OH])([F])[SiH3:2]", "etchant_smiles": "[OH2:3]", "numbered_atoms": "1 is the centre, 2 leaves it, and 3 or an atom like it attacks. Protons on N, O, S and halogens are free to move, so the names are of the starting forms.", "total_charge": 0, "method": {"search": "A learned potential (OrbMol-v2), with a correction for the solvent that we fitted to DFT, searched at random for the complexes, intermediates and saddles, with protons passing directly or by way of the other molecules. It kept only paths on which the named etchant breaks the named bond, though a water may bind the centre too, and which leave the cluster's other bonds whole. So an attack by another of the molecules, on another bond or on a capping group may be faster. Most of that search ran on a quicker network that we taught to copy the potential, which then refined the lowest. All structures are closed shells, so no path by way of radicals, or of the solid's own electrons and holes, was searched.", "structures_and_vibrations": "B3LYP-D4 in PySCF, in a C-PCM continuum of water with SMD's radii (but at least 2 Å for metals), then converged the lowest candidates, followed each saddle downhill to both its ends by relaxations in short steps, and gave the vibrations, by differences of its forces. Its basis is def2-SVP on H to F, and def2-TZVP on heavier atoms without the main groups' f functions, with diffuse functions on N, chalcogens and halogens. Every structure, vibration and energy here is from DFT or beyond. ", "energies": "Final energies are single points by PySCF, in the def2-TZVPD basis with density fitting, in SMD's continuum of water at 25 °C, with SMD18's radii for Br and I and at least 2 Å for each metal. Elements past Kr have def2's scalar-relativistic core potentials, and there is no other relativity, no spin–orbit coupling and no counterpoise correction. The second continuum is C-PCM, with 1.2 times the van der Waals radii (1.32 Å for H, and at least 2.4 Å for metals) and no surface tensions. The values in a vacuum are on the same structures. There most ions with two or more negative charges don't bind their last electrons, which only the basis holds in. CCSD(T) is a composite estimate of its basis limit in a vacuum, with ωB97M-V's solvation energy added: Hartree–Fock in quadruple zeta, MP2's correlation extrapolated from triple and quadruple zeta (both by PySCF), and Psi4's DLPNO-CCSD(T) less its local MP2 in triple zeta, with its normal cut-offs, but for a tight one on pairs and looser ones on triples. The bases are jun-cc-pV(n+d)Z for H, B to F and Al to Cl, cc-pwCVnZ for the d block, and aug-cc-pwCVnZ less its highest diffuse shell for the heavier p block, with core potentials from Cu on. The d block's outer cores and the heavier p block's d shells are correlated, and other cores are frozen. On 14 small reactions of ours, the local approximation was 0.014 eV (0.6% of their mean size) from canonical CCSD(T) on average, and at most 0.04 eV (3%), and bound every complex a little too weakly.", "charges_and_bond_orders": "Charges, Wiberg's bond orders (both in intrinsic atomic orbitals) and frontier levels are ωB97M-V's in SMD. Atoms are numbered by their lines in that point's own structure, and angles are in degrees.", "free_energies": "A free energy adds to each method's energy the zero-point and thermal terms of a rigid rotor and harmonic oscillator, with Grimme's free-rotor entropy for soft modes, at 1 mol/L. Each state is the lowest arrangement that was found for it, with no symmetry number or entropy of conformers, so values are for one bond. Changes of conformer and of hydrogen bonds, the moves of protons away from an intermediate's centre or within the reactants' and products' complexes, and a metal's uptake of water are all taken to be fast.", "barriers_and_rates": "The barrier is the largest rise in free energy along the path, from the separate reactants, their complex, or any intermediate that is reached before that rise's top. B3LYP-D4, with estimated thermal terms, judges which minima off the path are so reached. But where such a minimum seemed deep enough to raise the barrier, and its way in lay within about 30 kJ/mol of that top, ωB97M-V at 25 °C settles it for all methods. Every method's barrier is along the path that is lowest by ωB97M-V, which needn't be its own lowest. Rates are Eyring's, with no tunnelling or recrossing. The continuum is that of pure water at 25 °C at every temperature, which is a rough stand-in for a hot or concentrated bath, and its own entropy is counted in the energy. Bringing molecules together costs a gas's entropy here, so a barrier from the separate reactants probably grows too fast with temperature, by roughly 15 kJ/mol in 100 K, and these rates give no reliable activation energy."}, "known_errors": "These calculations missed their check against measurements, in every method. On 31 measured rates of molecules in water, ωB97M-V's barriers are 13 kJ/mol (17%) off on average, which is over a hundredfold in rate. It orders 49 of 53 clearly different pairs of molecules' rates rightly, but its differences are about as far off as the measured ones are large. Against 19 etch rates of Si, Ge and their compounds, each taken as one site's barrier, it's 27 kJ/mol (30%) off, and orders only 16 of 21 clear pairs rightly, so it doesn't predict selectivities. Its 22 activation energies are 30 kJ/mol (51%) too low on average. No molecule tested an oxidation, fluoride's attack on Si, or any bond of Si or Ge but Si–O, and nothing tested HfO₂, ZrO₂, a low-k film or any III–V compound but AlN. For bonds of Ge, ωB97M-V rightly makes SiGe slower than Si in TMAH, but with a barrier 40 kJ/mol (46%) too high. That of Ge in H₂O₂ is 57 (83%) too high, which wrongly makes it slower than Si there, though it really etches far faster. In our own tests, three new searches in place of the one, with an earlier and less thorough way of following them up, moved 102 barriers by 4 kJ/mol (6%) on average, 13 of them by over 10, and by at most 26. Converging and vibrating the structures again in a triple-zeta basis on every atom moved 21 smaller cases' barriers by 1.2 kJ/mol (1.4%) on average, and by at most 4. The forces leave out the grid's response. Adding it, on a finer grid, moved 34 structures' free energies by 0.3 kJ/mol on average (0.4% of a typical barrier), and by at most 3.", "separate_reactants": {"about": "The zero of every level is the cluster alone at 1 mol/L, and the etchant together with its waters at 13.8 mol/L, which is pure water's 55.3 shared among such clusters, each in the continuum.", "cluster": {"centre": "Ge2", "centre's_charge": 1.39, "centre's_neighbours": [{"atoms": "Ge2–Si5", "group": "SiH₃, which leaves", "length_ang": 2.399, "bond_order": 0.9, "charge": 0.44}, {"atoms": "Ge2–O1", "group": "OH", "length_ang": 1.786, "bond_order": 0.79, "charge": -0.87, "hydrogen_bonds_accepted": 0, "angle_from_the_leaving_atom": 120}, {"atoms": "Ge2–O3", "group": "OH", "length_ang": 1.786, "bond_order": 0.79, "charge": -0.87, "hydrogen_bonds_accepted": 0, "angle_from_the_leaving_atom": 120}, {"atoms": "Ge2–F4", "group": "F", "length_ang": 1.798, "bond_order": 0.58, "charge": -0.6, "hydrogen_bonds_accepted": 0, "angle_from_the_leaving_atom": 108}], "highest_filled_eV": -10.649, "lowest_empty_eV": 0.698}, "etchant_with_its_waters": {"molecules": "4 H₂O", "highest_filled_eV": -11.552}}, "mechanism": "associative: the centre takes a new group, and the bond breaks afterwards", "lowest_path_found": [{"point": "the reactants' complex", "molecules": "GeSiH₅O₂F + 4 H₂O", "free_energy_at_25_C_kJ_per_mol": {"ωB97M-V": 16.0, "PBE0-D3(BJ)": 11.2, "r²SCAN-D4": 10.4, "LC-ωPBE-D3(BJ)": 16.0, "ωB97M-V in C-PCM": 13.5}, "energy_without_thermal_terms_by_ωB97M-V_kJ_per_mol": -31.9, "centre": "Ge2", "centre's_charge": 1.37, "centre's_neighbours": [{"atoms": "Ge2–Si5", "group": "SiH₃, which leaves", "length_ang": 2.393, "bond_order": 0.92, "charge": 0.45}, {"atoms": "Ge2–O1", "group": "OH", "length_ang": 1.787, "bond_order": 0.79, "charge": -0.86, "hydrogen_bonds_accepted": 1, "angle_from_the_leaving_atom": 112}, {"atoms": "Ge2–O3", "group": "OH", "length_ang": 1.793, "bond_order": 0.76, "charge": -0.86, "hydrogen_bonds_accepted": 1, "angle_from_the_leaving_atom": 118}, {"atoms": "Ge2–F4", "group": "F", "length_ang": 1.788, "bond_order": 0.61, "charge": -0.59, "hydrogen_bonds_accepted": 0, "angle_from_the_leaving_atom": 112}]}, {"point": "saddle 1", "what": "Between the two ends of its descents, Ge2–O6 forms, H18 moves from O6 to O7 and H20 moves from O7 to O8.", "unstable_mode_per_cm": "505i", "that_mode_mostly_changes": ["O7–H20", "O8–H20"], "free_energy_at_25_C_kJ_per_mol": {"ωB97M-V": 57.6, "PBE0-D3(BJ)": 51.3, "r²SCAN-D4": 39.6, "LC-ωPBE-D3(BJ)": 53.9, "ωB97M-V in C-PCM": 64.6}, "energy_without_thermal_terms_by_ωB97M-V_kJ_per_mol": 14.3, "centre": "Ge2", "centre's_charge": 1.35, "centre's_neighbours": [{"atoms": "Ge2–Si5", "group": "SiH₃, which leaves", "length_ang": 2.393, "bond_order": 0.9, "charge": 0.4}, {"atoms": "Ge2–O1", "group": "OH", "length_ang": 1.844, "bond_order": 0.66, "charge": -0.82, "hydrogen_bonds_accepted": 1, "angle_from_the_leaving_atom": 121}, {"atoms": "Ge2–O3", "group": "OH", "length_ang": 1.818, "bond_order": 0.72, "charge": -0.89, "hydrogen_bonds_accepted": 0, "angle_from_the_leaving_atom": 125}, {"atoms": "Ge2–F4", "group": "F", "length_ang": 1.928, "bond_order": 0.42, "charge": -0.68, "hydrogen_bonds_accepted": 0, "angle_from_the_leaving_atom": 89}, {"atoms": "Ge2–O6", "group": "OH", "length_ang": 1.962, "bond_order": 0.49, "charge": -0.82, "hydrogen_bonds_accepted": 2, "angle_from_the_leaving_atom": 98}], "other_changing_bonds": [{"atoms": "O6–H18", "length_ang": 1.533, "bond_order": 0.19}, {"atoms": "O7–H18", "length_ang": 1.03, "bond_order": 0.65}, {"atoms": "O7–H20", "length_ang": 1.25, "bond_order": 0.38}, {"atoms": "O8–H20", "length_ang": 1.17, "bond_order": 0.46}]}, {"point": "intermediate 1", "what": "an adduct", "molecules": "GeSiH₆O₃F⁻ + H₃O⁺ + 2 H₂O", "free_energy_at_25_C_kJ_per_mol": {"ωB97M-V": 55.0, "PBE0-D3(BJ)": 49.3, "r²SCAN-D4": 38.6, "LC-ωPBE-D3(BJ)": 54.9, "ωB97M-V in C-PCM": 54.7}, "energy_without_thermal_terms_by_ωB97M-V_kJ_per_mol": -5.1, "centre": "Ge2", "centre's_charge": 1.34, "centre's_neighbours": [{"atoms": "Ge2–Si5", "group": "SiH₃, which leaves", "length_ang": 2.392, "bond_order": 0.91, "charge": 0.4}, {"atoms": "Ge2–O1", "group": "OH", "length_ang": 1.845, "bond_order": 0.66, "charge": -0.82, "hydrogen_bonds_accepted": 1, "angle_from_the_leaving_atom": 123}, {"atoms": "Ge2–O3", "group": "OH", "length_ang": 1.904, "bond_order": 0.57, "charge": -0.88, "hydrogen_bonds_accepted": 1, "angle_from_the_leaving_atom": 101}, {"atoms": "Ge2–F4", "group": "F", "length_ang": 1.968, "bond_order": 0.39, "charge": -0.69, "hydrogen_bonds_accepted": 0, "angle_from_the_leaving_atom": 87}, {"atoms": "Ge2–O7", "group": "OH", "length_ang": 1.836, "bond_order": 0.68, "charge": -0.84, "hydrogen_bonds_accepted": 1, "angle_from_the_leaving_atom": 123}]}, {"point": "saddle 2", "what": "Between the two ends of its descents, Ge2–Si5 breaks.", "unstable_mode_per_cm": "82i", "that_mode_mostly_changes": ["Ge2–Si5"], "free_energy_at_25_C_kJ_per_mol": {"ωB97M-V": 178.8, "PBE0-D3(BJ)": 168.1, "r²SCAN-D4": 165.3, "LC-ωPBE-D3(BJ)": 187.4, "ωB97M-V in C-PCM": 186.9}, "energy_without_thermal_terms_by_ωB97M-V_kJ_per_mol": 137.6, "note": "By ωB97M-V, with the thermal terms, it lies under a neighbouring minimum, and so is no barrier from that side.", "centre": "Ge2", "centre's_charge": 1.82, "centre's_neighbours": [{"atoms": "Ge2–Si5", "group": "SiH₃, which leaves", "length_ang": 3.579, "bond_order": 0.09, "charge": -0.24}, {"atoms": "Ge2–O1", "group": "OH", "length_ang": 1.765, "bond_order": 0.79, "charge": -0.84, "hydrogen_bonds_accepted": 1, "angle_from_the_leaving_atom": 66}, {"atoms": "Ge2–O3", "group": "OH", "length_ang": 1.766, "bond_order": 0.8, "charge": -0.85, "hydrogen_bonds_accepted": 0, "angle_from_the_leaving_atom": 80}, {"atoms": "Ge2–F4", "group": "F", "length_ang": 1.761, "bond_order": 0.63, "charge": -0.57, "hydrogen_bonds_accepted": 0, "angle_from_the_leaving_atom": 167}, {"atoms": "Ge2–O6", "group": "OH", "length_ang": 1.781, "bond_order": 0.73, "charge": -0.82, "hydrogen_bonds_accepted": 1, "angle_from_the_leaving_atom": 86}]}, {"point": "intermediate 2", "what": "an intermediate with the bond broken and a new group on the centre", "molecules": "GeH₃O₃F + SiH₃⁻ + H₃O⁺ + 2 H₂O", "free_energy_at_25_C_kJ_per_mol": {"ωB97M-V": 179.0, "PBE0-D3(BJ)": 167.0, "r²SCAN-D4": 164.8, "LC-ωPBE-D3(BJ)": 188.2, "ωB97M-V in C-PCM": 195.9}, "energy_without_thermal_terms_by_ωB97M-V_kJ_per_mol": 132.3, "centre": "Ge2", "centre's_charge": 1.84, "centre's_neighbours": [{"atoms": "Ge2–Si5", "group": "SiH₃, which leaves", "length_ang": 4.161, "bond_order": 0, "charge": -0.21}, {"atoms": "Ge2–O1", "group": "OH", "length_ang": 1.791, "bond_order": 0.71, "charge": -0.82, "hydrogen_bonds_accepted": 1, "angle_from_the_leaving_atom": 93}, {"atoms": "Ge2–O3", "group": "OH", "length_ang": 1.75, "bond_order": 0.85, "charge": -0.89, "hydrogen_bonds_accepted": 0, "angle_from_the_leaving_atom": 47}, {"atoms": "Ge2–F4", "group": "F", "length_ang": 1.758, "bond_order": 0.64, "charge": -0.57, "hydrogen_bonds_accepted": 0, "angle_from_the_leaving_atom": 152}, {"atoms": "Ge2–O7", "group": "OH", "length_ang": 1.755, "bond_order": 0.82, "charge": -0.88, "hydrogen_bonds_accepted": 0, "angle_from_the_leaving_atom": 90}]}, {"point": "saddle 3", "what": "Between the two ends of its descents, H11 moves from O3 to Si5 and H19 moves from O8 to O3.", "unstable_mode_per_cm": "100i", "that_mode_mostly_changes": ["Si5–H11"], "free_energy_at_25_C_kJ_per_mol": {"ωB97M-V": 187.0, "PBE0-D3(BJ)": 173.5, "r²SCAN-D4": 171.6, "LC-ωPBE-D3(BJ)": 194.3, "ωB97M-V in C-PCM": 200.5}, "energy_without_thermal_terms_by_ωB97M-V_kJ_per_mol": 141.1, "centre": "Ge2", "centre's_charge": 1.86, "centre's_neighbours": [{"atoms": "Ge2–Si5", "group": "SiH₃, which leaves", "length_ang": 4.087, "bond_order": 0, "charge": -0.25}, {"atoms": "Ge2–O1", "group": "OH", "length_ang": 1.752, "bond_order": 0.84, "charge": -0.88, "hydrogen_bonds_accepted": 0, "angle_from_the_leaving_atom": 52}, {"atoms": "Ge2–O3", "group": "OH", "length_ang": 1.778, "bond_order": 0.75, "charge": -0.81, "hydrogen_bonds_accepted": 1, "angle_from_the_leaving_atom": 59}, {"atoms": "Ge2–F4", "group": "F", "length_ang": 1.762, "bond_order": 0.63, "charge": -0.57, "hydrogen_bonds_accepted": 0, "angle_from_the_leaving_atom": 123}, {"atoms": "Ge2–O9", "group": "OH", "length_ang": 1.768, "bond_order": 0.78, "charge": -0.82, "hydrogen_bonds_accepted": 1, "angle_from_the_leaving_atom": 132}], "other_changing_bonds": [{"atoms": "Si5–H11", "length_ang": 2.607, "bond_order": 0.07}]}, {"point": "the products' complex", "molecules": "GeH₃O₃F + SiH₄ + 3 H₂O", "free_energy_at_25_C_kJ_per_mol": {"ωB97M-V": 6.8, "PBE0-D3(BJ)": 16.8, "r²SCAN-D4": 5.5, "LC-ωPBE-D3(BJ)": 11.2, "ωB97M-V in C-PCM": 7.8}, "energy_without_thermal_terms_by_ωB97M-V_kJ_per_mol": -32.0, "centre": "Ge2", "centre's_charge": 1.84, "centre's_neighbours": [{"atoms": "Ge2–Si5", "group": "SiH₄, which leaves", "length_ang": 4.165, "bond_order": 0, "charge": 0.57}, {"atoms": "Ge2–O1", "group": "OH", "length_ang": 1.754, "bond_order": 0.82, "charge": -0.88, "hydrogen_bonds_accepted": 0}, {"atoms": "Ge2–O3", "group": "OH", "length_ang": 1.753, "bond_order": 0.82, "charge": -0.88, "hydrogen_bonds_accepted": 0}, {"atoms": "Ge2–F4", "group": "F", "length_ang": 1.757, "bond_order": 0.63, "charge": -0.57, "hydrogen_bonds_accepted": 0}, {"atoms": "Ge2–O7", "group": "OH", "length_ang": 1.78, "bond_order": 0.75, "charge": -0.84, "hydrogen_bonds_accepted": 1}]}], "barrier": {"at_25_C_kJ_per_mol": {"ωB97M-V": 187.0, "PBE0-D3(BJ)": 173.5, "r²SCAN-D4": 171.6, "LC-ωPBE-D3(BJ)": 194.3, "ωB97M-V in C-PCM": 200.5}, "range_over_the_methods_kJ_per_mol": 28.9, "that_range_as_percent_of_ωB97M-V's_barrier": 15, "by_ωB97M-V_it_runs": "from the separate reactants to saddle 3", "its_parts_by_ωB97M-V_kJ_per_mol": {"energy_in_a_vacuum": 161.2, "the_continuum": -20.1, "zero_point_energy": 0.3, "thermal_enthalpy": -3.1, "minus_T_times_entropy": 48.7}, "the_same_rise_by_the_structures'_B3LYP-D4_kJ_per_mol": 200.6}, "rates": [{"celsius": 25, "barrier_by_ωB97M-V_kJ_per_mol": 187.0, "log10_of_the_rate_per_second_in_pure_water": {"ωB97M-V": -20.0, "PBE0-D3(BJ)": -17.6, "r²SCAN-D4": -17.3, "LC-ωPBE-D3(BJ)": -21.3, "ωB97M-V in C-PCM": -22.3}}, {"celsius": 80, "barrier_by_ωB97M-V_kJ_per_mol": 196.5, "log10_of_the_rate_per_second_in_pure_water": {"ωB97M-V": -16.2, "PBE0-D3(BJ)": -14.2, "r²SCAN-D4": -13.9, "LC-ωPBE-D3(BJ)": -17.3, "ωB97M-V in C-PCM": -18.2}}, {"celsius": 160, "barrier_by_ωB97M-V_kJ_per_mol": 210.5, "log10_of_the_rate_per_second_in_pure_water": {"ωB97M-V": -12.4, "PBE0-D3(BJ)": -10.8, "r²SCAN-D4": -10.6, "LC-ωPBE-D3(BJ)": -13.3, "ωB97M-V in C-PCM": -14.1}}], "another_path": {"mechanism": "associative: the centre takes a new group, and the bond breaks afterwards", "points": ["the reactants' complex", {"point": "saddle 4", "what": "Between the two ends of its descents, Ge2–O9 forms.", "unstable_mode_per_cm": "29, which isn't imaginary", "that_mode_mostly_changes": ["Ge2–O9"], "free_energy_at_25_C_kJ_per_mol": {"ωB97M-V": 25.7, "PBE0-D3(BJ)": 30.2, "r²SCAN-D4": 25.3, "LC-ωPBE-D3(BJ)": 32.4, "ωB97M-V in C-PCM": 18.1}, "energy_without_thermal_terms_by_ωB97M-V_kJ_per_mol": -25.9, "centre": "Ge2", "centre's_charge": 1.36, "centre's_neighbours": [{"atoms": "Ge2–Si5", "group": "SiH₃, which leaves", "length_ang": 2.382, "bond_order": 0.92, "charge": 0.47}, {"atoms": "Ge2–O1", "group": "OH", "length_ang": 1.809, "bond_order": 0.73, "charge": -0.84, "hydrogen_bonds_accepted": 1, "angle_from_the_leaving_atom": 120}, {"atoms": "Ge2–O3", "group": "OH", "length_ang": 1.805, "bond_order": 0.74, "charge": -0.84, "hydrogen_bonds_accepted": 1, "angle_from_the_leaving_atom": 120}, {"atoms": "Ge2–F4", "group": "F", "length_ang": 1.822, "bond_order": 0.56, "charge": -0.62, "hydrogen_bonds_accepted": 0, "angle_from_the_leaving_atom": 107}, {"atoms": "Ge2–O9", "group": "OH₂", "length_ang": 2.539, "bond_order": 0.16, "charge": -0.76, "hydrogen_bonds_accepted": 0, "angle_from_the_leaving_atom": 75}]}, {"point": "intermediate 3", "what": "an adduct", "molecules": "GeSiH₇O₃F + 3 H₂O", "free_energy_at_25_C_kJ_per_mol": {"ωB97M-V": 22.0, "PBE0-D3(BJ)": 23.8, "r²SCAN-D4": 17.9, "LC-ωPBE-D3(BJ)": 26.2, "ωB97M-V in C-PCM": 19.7}, "energy_without_thermal_terms_by_ωB97M-V_kJ_per_mol": -31.4, "centre": "Ge2", "centre's_charge": 1.35, "centre's_neighbours": [{"atoms": "Ge2–Si5", "group": "SiH₃, which leaves", "length_ang": 2.391, "bond_order": 0.91, "charge": 0.44}, {"atoms": "Ge2–O1", "group": "OH₂", "length_ang": 2.315, "bond_order": 0.24, "charge": -0.74, "hydrogen_bonds_accepted": 0, "angle_from_the_leaving_atom": 85}, {"atoms": "Ge2–O3", "group": "OH", "length_ang": 1.813, "bond_order": 0.72, "charge": -0.84, "hydrogen_bonds_accepted": 1, "angle_from_the_leaving_atom": 121}, {"atoms": "Ge2–F4", "group": "F", "length_ang": 1.838, "bond_order": 0.53, "charge": -0.63, "hydrogen_bonds_accepted": 0, "angle_from_the_leaving_atom": 101}, {"atoms": "Ge2–O7", "group": "OH", "length_ang": 1.808, "bond_order": 0.73, "charge": -0.83, "hydrogen_bonds_accepted": 1, "angle_from_the_leaving_atom": 124}]}, {"point": "saddle 5", "what": "Between the two ends of its descents, Ge2–Si5 breaks and H11 moves from O3 to Si5.", "unstable_mode_per_cm": "103i", "that_mode_mostly_changes": ["Ge2–Si5", "Si5–H11"], "free_energy_at_25_C_kJ_per_mol": {"ωB97M-V": 187.4, "PBE0-D3(BJ)": 177.8, "r²SCAN-D4": 172.9, "LC-ωPBE-D3(BJ)": 197.4, "ωB97M-V in C-PCM": 200.3}, "energy_without_thermal_terms_by_ωB97M-V_kJ_per_mol": 138.4, "centre": "Ge2", "centre's_charge": 1.8, "centre's_neighbours": [{"atoms": "Ge2–Si5", "group": "SiH₃, which leaves", "length_ang": 3.468, "bond_order": 0.11, "charge": -0.25}, {"atoms": "Ge2–O1", "group": "OH", "length_ang": 1.772, "bond_order": 0.78, "charge": -0.82, "hydrogen_bonds_accepted": 1, "angle_from_the_leaving_atom": 171}, {"atoms": "Ge2–O3", "group": "OH", "length_ang": 1.775, "bond_order": 0.77, "charge": -0.83, "hydrogen_bonds_accepted": 1, "angle_from_the_leaving_atom": 68}, {"atoms": "Ge2–F4", "group": "F", "length_ang": 1.762, "bond_order": 0.63, "charge": -0.56, "hydrogen_bonds_accepted": 0, "angle_from_the_leaving_atom": 81}, {"atoms": "Ge2–O7", "group": "OH", "length_ang": 1.778, "bond_order": 0.77, "charge": -0.82, "hydrogen_bonds_accepted": 1, "angle_from_the_leaving_atom": 76}], "other_changing_bonds": [{"atoms": "Si5–H11", "length_ang": 2.34, "bond_order": 0.16}]}, "the products' complex"], "barrier_at_25_C_kJ_per_mol": {"ωB97M-V": 187.4, "PBE0-D3(BJ)": 177.8, "r²SCAN-D4": 172.9, "LC-ωPBE-D3(BJ)": 197.4, "ωB97M-V in C-PCM": 200.3}}, "net_reaction": {"about": "That bond's reaction with the neutral reagent, between separate molecules in the continuum with no explicit water, each at 1 mol/L but for water, which is pure. Against eight measured equilibria, ωB97M-V's net reactions are 28 kJ/mol (109%) too favourable for the four in which HF replaces a borate's OH, and 6 (47%) off on average for the rest.", "smiles": "O + [OH][Ge]([OH])([F])[SiH3] >> [OH][Ge]([OH])([OH])[F] + [SiH4]", "free_energy_at_25_C_kJ_per_mol": {"ωB97M-V": -21.8, "PBE0-D3(BJ)": -9.7, "r²SCAN-D4": -20.4, "LC-ωPBE-D3(BJ)": -16.9, "CCSD(T)": -18.7, "ωB97M-V in C-PCM": -24.5}, "energy_without_thermal_terms_by_ωB97M-V_kJ_per_mol": -3.1}, "other_saddles_or_held_points": {"about": "These are the structures' own B3LYP-D4 energies, with no thermal terms, above the reactants' complex. None is on the paths above.", "list": [{"between": ["the reactants' complex", "the products' complex"], "is_a_saddle": true, "energy_kJ_per_mol": 199.2, "changing_bonds_ang": ["Ge–Si 3.47", "O–H 1.03", "O–H 1.04", "O–H 1.50"]}, {"between": ["the products' complex", "intermediate 1"], "is_a_saddle": true, "energy_kJ_per_mol": 212.9, "changing_bonds_ang": ["Ge–Si 2.67", "Si–H 1.74", "O–H 1.42"]}]}, "starts_in_the_search": 8250, "doubts": ["Some of these results are doubtful; see the notes after them."], "series": ["Ge–SiH₃, with OH or F on the centre, in which what changes is the number of F groups on the centre", "Ge(OH)₂F–SiH₃ with each etchant"], "structures_ang": {"the separate cluster": ["O 2.131 -0.605 -0.265", "Ge 0.575 0.256 -0.428", "O 1.147 1.914 -0.097", "F 0.268 0.257 -2.200", "Si -1.381 -0.589 0.675", "H 2.027 -1.571 -0.254", "H 0.423 2.560 -0.043", "H -1.614 -1.950 0.143", "H -1.088 -0.604 2.125", "H -2.489 0.333 0.343"], "the reactants' complex": ["O -1.535 -0.049 0.194", "Ge -0.358 1.271 -0.070", "O 1.273 0.733 0.442", "F -0.686 2.445 1.238", "Si -0.571 2.265 -2.237", "O 1.296 -0.398 2.946", "O 1.959 -1.266 -1.237", "O -1.322 -1.113 2.657", "O -0.641 -2.129 -1.437", "H -1.061 -1.424 -0.890", "H 1.609 0.021 -0.173", "H -1.981 2.682 -2.403", "H 0.353 3.420 -2.278", "H -0.188 1.225 -3.217", "H 1.450 0.298 3.603", "H 1.353 0.057 2.069", "H 1.046 -1.614 -1.404", "H 2.269 -0.941 -2.095", "H -1.370 -2.081 2.643", "H -1.474 -0.458 1.105", "H -0.373 -0.903 2.855", "H -1.047 -2.043 -2.313"], "saddle 1": ["O -1.184 -0.221 0.906", "Ge -0.410 1.260 0.125", "O 0.894 2.016 1.141", "F -1.677 2.306 1.132", "Si -1.294 2.215 -1.883", "O 0.851 0.002 -0.699", "O 2.240 -1.472 0.851", "O 0.236 -1.988 2.092", "O -0.481 -2.159 -1.757", "H -1.920 0.082 1.461", "H 1.749 1.621 0.911", "H -1.292 3.693 -1.760", "H -2.689 1.732 -2.040", "H -0.494 1.811 -3.066", "H -0.012 -1.371 -1.387", "H 1.369 0.428 -1.400", "H 2.858 -0.945 1.383", "H 1.782 -0.826 0.193", "H -0.392 -1.309 1.641", "H 1.255 -1.798 1.550", "H -0.085 -2.876 1.859", "H -1.306 -2.202 -1.253"], "intermediate 1": ["O -1.358 -0.697 0.318", "Ge 0.381 -0.597 0.928", "O 0.284 1.280 0.630", "F 0.301 -2.562 1.003", "Si 0.943 -0.664 3.252", "O 0.664 -0.266 -2.883", "O 1.625 -0.798 -0.406", "O -1.124 2.661 -1.116", "O -1.661 0.332 -1.999", "H -1.638 -1.626 0.355", "H 1.901 -1.728 -0.429", "H 1.249 0.692 3.772", "H -0.217 -1.225 3.990", "H 2.122 -1.545 3.439", "H 0.713 -1.082 -3.404", "H 1.107 1.720 0.892", "H 1.077 -0.484 -2.003", "H -0.772 0.073 -2.452", "H -0.578 2.220 -0.396", "H -1.855 3.107 -0.660", "H -1.554 1.326 -1.751", "H -1.612 -0.136 -1.079"], "saddle 2": ["O 1.444 -0.807 -1.114", "Ge 0.407 -2.061 -0.428", "O -0.669 -3.001 -1.464", "F 1.543 -3.309 0.076", "Si -1.356 0.602 -2.043", "O -0.359 -1.481 1.073", "O 2.672 0.794 0.776", "O -0.947 2.602 1.149", "O 0.521 0.749 2.128", "H 0.760 -0.175 -1.519", "H -1.327 -2.430 -1.900", "H -1.987 1.663 -1.143", "H -1.390 1.393 -3.338", "H -2.616 -0.224 -2.262", "H -0.929 -2.134 1.516", "H -1.710 2.830 1.704", "H 2.376 0.187 0.055", "H 3.418 0.348 1.206", "H -1.329 2.263 0.313", "H -0.080 1.500 1.760", "H 1.435 0.812 1.641", "H 0.123 -0.120 1.813"], "intermediate 2": ["O 1.697 1.468 1.055", "Ge 0.985 0.447 2.343", "O -0.710 0.758 2.644", "F 1.797 0.888 3.839", "Si -2.457 -0.287 0.123", "O -0.443 1.409 -2.542", "O 1.522 -1.200 2.061", "O 0.705 -1.951 -0.462", "O 1.523 0.356 -1.319", "H 1.353 2.379 1.057", "H -1.294 0.446 1.850", "H -2.573 0.552 -1.153", "H -3.916 -0.707 0.190", "H -1.945 -1.555 -0.571", "H -0.522 1.104 -3.461", "H 1.622 0.852 -0.445", "H 1.235 -1.545 1.179", "H 1.236 -0.586 -1.062", "H -0.275 -1.939 -0.504", "H 0.988 -2.775 -0.890", "H -1.262 1.102 -2.098", "H 0.733 0.784 -1.835"], "saddle 3": ["O -1.697 2.061 -0.099", "Ge -0.093 2.171 -0.794", "O 0.405 0.627 -1.523", "F -0.124 3.385 -2.070", "Si -2.599 -1.058 -0.756", "O 0.295 -2.759 0.862", "O 2.378 0.732 1.863", "O 1.894 -0.946 0.019", "O 1.214 2.665 0.289", "H -2.050 1.125 -0.306", "H -0.408 0.071 -1.607", "H -2.323 -2.017 -1.904", "H -2.256 -2.018 0.384", "H -4.107 -1.216 -0.699", "H 0.415 -3.603 0.396", "H -0.635 -2.504 0.690", "H 1.865 0.570 2.671", "H 1.954 1.511 1.433", "H 1.376 -0.370 -0.621", "H 1.252 -1.683 0.344", "H 1.133 3.580 0.607", "H 2.111 -0.326 0.823"], "the products' complex": ["O 0.429 1.465 -1.009", "Ge 0.706 -0.203 -1.475", "O 0.911 -1.380 -0.191", "F 2.249 -0.180 -2.314", "Si 2.722 1.692 1.638", "O -1.479 -1.304 1.070", "O -0.496 -0.834 -2.626", "O -1.339 1.451 1.001", "O -2.734 -1.857 -1.266", "H -0.230 1.521 -0.254", "H -0.769 -0.174 -3.287", "H 3.754 1.796 2.701", "H 3.283 0.945 0.487", "H 1.542 0.974 2.175", "H -0.921 1.780 1.812", "H 0.089 -1.430 0.369", "H -1.742 -1.853 1.825", "H -1.988 -1.553 -1.829", "H -1.435 0.478 1.139", "H 2.327 3.055 1.209", "H -2.038 -1.589 0.301", "H -2.841 -2.798 -1.476"], "saddle 4": ["O -1.114 0.990 1.153", "Ge -0.111 1.718 -0.165", "O -0.444 0.886 -1.732", "F -1.153 3.185 -0.448", "Si 2.082 2.514 0.316", "O -1.235 -3.187 -0.362", "O 0.428 -1.725 -2.051", "O -0.700 -1.593 1.821", "O 1.280 -0.369 0.234", "H -1.989 1.412 1.201", "H -1.155 1.329 -2.225", "H 2.056 3.994 0.248", "H 2.432 2.056 1.677", "H 2.989 1.957 -0.710", "H -2.179 -3.139 -0.576", "H -1.132 -2.653 0.461", "H -0.209 -2.270 -1.532", "H 0.001 -0.845 -2.119", "H -1.007 -0.662 1.692", "H -0.824 -1.797 2.760", "H 0.823 -0.881 0.932", "H 1.162 -0.921 -0.574"], "intermediate 3": ["O -0.452 -1.003 -1.441", "Ge 1.152 -0.576 0.172", "O -0.238 -1.021 1.248", "F 2.284 -0.141 1.553", "Si 2.421 -2.250 -0.969", "O -2.131 1.002 1.500", "O 1.044 1.146 -0.367", "O -0.193 2.998 1.270", "O -2.632 0.496 -1.116", "H -0.164 -0.823 -2.351", "H 0.088 -1.175 2.150", "H 1.779 -3.553 -0.679", "H 2.376 -1.951 -2.419", "H 3.811 -2.218 -0.461", "H -1.543 1.792 1.503", "H -1.495 0.251 1.493", "H 0.550 1.231 -1.198", "H -1.296 -0.472 -1.328", "H 0.334 3.135 2.072", "H 0.335 2.371 0.722", "H -2.558 0.741 -0.155", "H -3.472 0.021 -1.198"], "saddle 5": ["O 1.243 1.444 -1.456", "Ge 1.300 -0.065 -0.527", "O 0.939 0.467 1.128", "F 2.946 -0.671 -0.693", "Si 1.098 -2.751 1.658", "O -1.517 1.496 0.949", "O 0.182 -1.197 -1.321", "O -0.759 3.211 -0.766", "O -2.418 -0.375 -0.540", "H 1.389 1.319 -2.409", "H 0.962 -0.415 1.627", "H 0.152 -3.367 2.673", "H 0.645 -3.560 0.441", "H 2.353 -3.541 1.982", "H -1.279 2.267 0.297", "H -0.621 1.116 1.199", "H 0.239 -2.080 -0.905", "H -1.585 -0.724 -0.932", "H 0.015 2.689 -1.088", "H -0.390 4.026 -0.390", "H -1.952 0.762 0.364", "H -2.942 -0.051 -1.290"]}, "notes_on_the_results": {"doubts": ["For saddle 4: the surface is so flat that the vibrations don't confirm it as a saddle."]}, "run_times": ["search by a learned potential (OrbMol-v2) plus a model of solvation, 2 runs (12 to 22 atoms): 287 to 1,137 s each on 16 vCPUs (AMD EPYC, Intel Xeon).", "convergence of saddles, with the descents to their ends, by B3LYP-D4 in C-PCM water, in PySCF, 7 runs (22 atoms): 363 to 840 s each on 8 vCPUs (AMD EPYC, Intel Xeon).", "relaxation of the lowest candidates by B3LYP-D4 in C-PCM water, in PySCF, 5 runs (22 atoms): 246 to 401 s each on 8 vCPUs (AMD EPYC, Intel Xeon).", "vibrations by B3LYP-D4 in C-PCM water, in PySCF, 10 runs (22 atoms): 297 to 910 s each on 16 vCPUs (AMD EPYC, Intel Xeon).", "def2-TZVPD single points in PySCF, in four functionals in SMD water, and in ωB97M-V also in C-PCM and a vacuum, 17 runs (3 to 22 atoms): 18 to 1,143 s each on 4 vCPUs (AMD EPYC, Intel Xeon).", "search by a learned potential (OrbMol-v2) plus a model of solvation, 4 runs (3 to 10 atoms): 10 to 182 s each on 4 vCPUs (AMD EPYC).", "relaxation of the lowest candidates by B3LYP-D4 in C-PCM water, in PySCF, 5 runs (3 to 12 atoms): 15 to 133 s each on 4 vCPUs (AMD EPYC, Intel Xeon).", "vibrations by B3LYP-D4 in C-PCM water, in PySCF, 5 runs (3 to 12 atoms): 7 to 235 s each on 4 vCPUs (AMD EPYC, Intel Xeon)."]}